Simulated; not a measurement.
{"formula": "Sc3MgAu4", "space_group": "R-3m", "property": "optical response and colour of a metal", "method": {"name": "r²SCAN", "program": "dft", "known_error": "In our tests on 21 metals, its reflectance near 633 nm missed the measured one by 4 percentage points in the median, but by 19 to 28 in copper, TiN and AuAl₂, and in an earlier test by 38 in VN."}, "notes": ["The spectrum is that of independent particles, without local fields or spin–orbit coupling. The free electrons' damping isn't calculated, but taken as 0.1 eV. The transitions between bands are smeared by 0.1 eV, and their lifetimes, which would smooth peaks and dips, are left out.", "A reflectance is a flat surface's at normal incidence, and the colour is that of its mirror reflection in daylight. They and ε are means over polarisations. The film is free-standing and has that mean ε, and the sunlight is AM1.5G. The sphere is far smaller than the wavelength, and a value for a range is a mean over photon energy.", "r²SCAN puts the filled d bands of Au too high, so any transitions from them begin too low, in a true metal by some tenths of an eV.", "The lowest plasmon is taken as the first energy at which ε₁ rises through zero with an ε₂ under 2, or under 5 if that zero is sharp. The strongest peak of energy loss can lie far higher. Over 8 eV ε₁ often grazes zero, so the plasmon can be many eV wide, and another zero could have counted. Its energy hasn't been tested against measurement."], "values": {"unscreened_plasma_energy_of_free_electrons_eV": 4.8, "least_unscreened_plasma_energy_over_polarisations_eV": 4.31, "polarisation_of_plasmon_and_onset": "across c", "lowest_plasmon_eV": 11.91, "interband_onset_eV": null, "reflectance_percent": {"450 nm": 36, "550 nm": 41, "633 nm": 59, "650 nm": 63}, "permittivity_at_633_nm": {"ε1": -5.5, "ε2": 6.4}, "interband_ε2": {"0.5 eV": 100, "0.75 eV": 45, "1 eV": 24, "1.25 eV": 13, "1.5 eV": 8.9, "2 eV": 6.1, "3 eV": 7.5, "5 eV": 8.2}, "plasmonic_quality_−ε1/ε2_at_633_nm": 0.87, "colour_CIELAB": {"L*": 72, "a*": 12, "b*": 10, "C*": 16}, "sunlight_absorbed_by_an_opaque_piece_percent": 35, "daylight_through_a_10_nm_film_percent": 52, "width_of_hyperbolic_range_eV": 0.0, "absorption_of_a_small_sphere_in_water_um2_per_um3": {"400 to 700 nm": 29, "700 to 1350 nm": 5.2}, "mean_interband_ε2_from_800_to_2500_nm": 31}, "structure": {"cell": {"a": 4.746, "c": 23.336}, "sites": [["Sc", "3a", 0, 0, 0], ["Sc", "6c", 0, 0, 0.2464], ["Mg", "3b", 0, 0, 0.5], ["Au", "6c", 0, 0, 0.1223], ["Au", "6c", 0, 0, 0.3704]], "relaxed_in": "r²SCAN", "starting_structure": "a calculated one from the Alexandria database"}, "ground_state": {"method": "r²SCAN", "program": "dft", "energy_above_hull_meV_per_atom": 0, "magnetic_order": "none"}, "notes_on_the_results": {"notes": ["The free electrons' plasma energy is 4.80 eV (5.0 across c and 4.3 along c). The plasmon is given for light polarised across c, where the crystal conducts best. That polarisation's ε₁ first rises through zero at 2.37 eV, but with an ε₂ of 6.1 that is too damped to count as a plasmon. The lowest zero that is sharp, or has little loss, is the plasmon at 11.91 eV.", "Up to 8 eV, the mean ε₂ of the transitions between bands has a local peak of 8.7 at 4.8 eV. For light polarised across c, the ε₂ of the transitions between bands is already over 1 at 0.3 eV, the lowest energy that is looked at, so no onset is given. A clear window, in which it stays under 1 just above the plasmon, is looked for only where the plasmon lies under 5 eV.", "At 633 nm, depending on the polarisation, it reflects 58% across c and 61% along c, a contrast of 3 points.", "Between 0.5 and 5 eV, a small sphere of it in water absorbs with its most prominent peak at 2.18 eV, where its cross-section for each volume is 36 μm² per μm³ and ε is −2.0 + 5.9i for the polarisation that absorbs most. By 5 eV that cross-section has risen further, to 54. The sphere's plasmon needs ε₁ near −3.5 and a small ε₂.", "From 2.70 eV to 2.88 eV, ε₁ is negative for one polarisation and positive for another, and that is the widest of several such stretches. But to count as hyperbolic it has to be larger in size than ε₂ in both, and no such range is 0.05 eV wide. Within that stretch it comes nearest at 2.80 eV, where ε is 1.5 + 7.6i across c and −0.26 + 8.3i along c."]}, "run_times": {"this_property": ["r²SCAN single point with independent-particle optics (8 atoms, 500 k-points, 121 bands, k·p interpolation between the k-points): 79 s on 4 vCPUs (AMD EPYC)."]}}